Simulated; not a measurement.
{"series": "The residual resistivity of Al3Ti (D022) with vacancies on sites of Ti", "what_changes": "their number", "about": "These values are gathered from the members' own records, and the series may have further members that aren't given here. A pair of members is compared in the methods that have both. The methods disagree on it if two put it in opposite orders, each by more than any stated margin, and it's otherwise too close to tell if one is within that margin. Signs are counted likewise. A percentage is null where the mean size is within the margin. Agreement between methods doesn't show that they're right.", "quantities": [{"quantity": "the residual resistivity, in µΩ·cm", "methods_and_checks": ["The Kubo–Greenwood formula on plane-wave DFT in VASP, with our own extrapolation from an added scattering rate η to none, in three random supercells of about 200 sites, with their atoms at rest after relaxations by a learned potential and then PBEsol. The cells' scatter leaves a value unsure by several per cent or more, in all the methods alike, so close members' order is unsure. We didn't calculate whether a crystal would hold so much disorder. We compared about 680 of our results with about 3 defects for each 100 sites, in PBEsol, with the dilute limit by another method and program, which they needn't match exactly. In hosts with ample carriers, about 530 defects with no spin gave a median of 0.99 times that limit, with four fifths between 0.78 and 1.22 times, and all between 0.3 and 2.5. Another 70 weak scatterers, whose limit is under 5 µΩ·cm, gave 0.8 to 2.3 times, and 34 that were run with spin 0.2 to 1.9. In semimetals and other hosts with few carriers, 46 gave 0.1 to 3.3 times. That leaves out the cases that we call unresolved and ten whose guests lay in another place, and no larger amount was compared. The functionals share these errors, so their spread is no bound on them. This method narrowly passed its lab check on crystals. r²SCAN (or PBEsol, for three with moments) was off by a factor of 1.32 on average, where our limit for passing is 1.35, against the measured residual resistivities of 21 crystals with 2 to 26% of vacancies or solutes. It gave 0.6 to 1.3 times the measured value, but 3.5 times for one nitride whose perfect crystal is unstable. It put in the right order all ten pairs that differ only in amount, and whose measured values differ by over 20%. None had interstitials or exchanged atoms, and none was of NiAl, TiN, Ru, Mo, Rh or Ir."], "members": [{"member": "3.1 for each 100 of all its sites, which is 12% of its Ti sites", "r²SCAN": 106.0, "PBEsol": 109.0, "LDA": 110.0}, {"member": "6.2 for each 100 of all its sites, which is 25% of its Ti sites", "r²SCAN": 135.0, "PBEsol": 137.0, "LDA": 138.0}, {"member": "12.0 for each 100 of all its sites, which is 48% of its Ti sites", "note": "In the relaxation up to 15 of a cell's atoms on sites moved by over 0.6 Å, so many of its defects may have changed their form, and the name says only how they began. A cell changed its shape by 6%, which a film's surroundings might not allow.", "r²SCAN": 122.0, "PBEsol": 120.0, "LDA": 121.0}], "agreement": {"margin": 2.0, "all methods": {"on_each_member's_sign": {"agree": 3, "disagree": 0}, "on_each_pair's_order": {"agree": 3, "disagree": 0}}, "PBEsol against r²SCAN": {"on_each_member's_sign": {"agree": 3, "disagree": 0}, "on_each_pair's_order": {"agree": 3, "disagree": 0}, "mean_difference": 1.0, "mean_absolute_difference_as_percent_of_the_mean_size": 1.9, "mean_absolute_difference_in_changes_between_members_as_percent_of_their_mean_size": 17.2}, "LDA against r²SCAN": {"on_each_member's_sign": {"agree": 3, "disagree": 0}, "on_each_pair's_order": {"agree": 3, "disagree": 0}, "mean_difference": 2.0, "mean_absolute_difference_as_percent_of_the_mean_size": 2.2, "mean_absolute_difference_in_changes_between_members_as_percent_of_their_mean_size": 17.2}}}]}